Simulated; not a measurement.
{"formula": "FeVO4", "space_group": "Cmcm", "property": "Bader charges", "method": {"name": "r²SCAN+U (U = 2.5 eV on Fe and 1 eV on V), with Bader's analysis of the density", "program": "our DFT code", "known_error": "In our tests on over 100 crystals, our DFT code's and VASP's mean charges of an element differed by 0.01 e in the median, and by about 0.3 e at most, in perchlorates, where our DFT code's match a calculation with all the electrons."}, "notes": ["Sites are numbered by element in the order of the structure's list, and are given only where an element's atoms differ by 0.05 e or more.", "A Bader charge is not an oxidation state: in a salt it's usually smaller, and in an alloy it also counts how the atoms share the space.", "Our own script averages the atoms' charges, and gives any maximum of the density on a bond between two like atoms of a non-metal or metalloid to those atoms.", "The remaining notes are on the crystal's structure and ground state.", "In our tests on oxides, the gap in r²SCAN with a U missed measured ones by 0.5 eV on average, and was about as often too wide as too narrow.", "r²SCAN+U can choose the wrong magnetic order, or give one to a crystal that really has none."], "values": {"mean_charges_e": {"Fe": 2.0, "V": 2.29, "O": -1.07}, "charges_of_unlike_sites_e": {"O1": -0.98, "O2": -1.16}, "mean_basin_volumes_Å3": {"Fe": 7.6, "V": 7.6, "O": 14.1}}, "structure": {"cell": {"a": 5.606, "b": 8.256, "c": 6.191}, "sites": [["Fe", "4a", 0, 0, 0], ["V", "4c", 0, 0.3573, 0.25], ["O", "8f", 0, 0.2382, 0.0341], ["O", "8g", 0.2363, 0.977, 0.25]], "relaxed_in": "r²SCAN+U (U = 2.5 eV on Fe and 1 eV on V)", "starting_structure": "a measured one from the Crystallography Open Database"}, "ground_state": {"method": "r²SCAN+U", "program": "our DFT code", "energy_above_hull_meV_per_atom": 4, "magnetic_order": "antiferromagnetic"}, "run_times": {"this_property": ["Our DFT code, r²SCAN+U single point with Bader charges (24 atoms, 144 k-points, spin-polarised): 19 s on 16 vCPUs (AMD EPYC)."]}}